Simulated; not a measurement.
{"material": "amorphous SiO₂/largely crystalline HfO₂ with an oxide layer of 75% Mg and 25% Ba", "family": "dipole layers between amorphous silica and largely crystalline hafnia", "design": {"dopant": "Mg", "codopant": "Ba", "share": 25}, "added_cations_1e14_per_cm2": {"Ba": 1.81, "Mg": 5.44}, "method": "Learned potentials made this structure. NEP89 quenched the two films, and PET-MAD relaxed them, and then, with every mass set to 25 u, melted the middle of the stack at 5000 K, held it at 3200 K for 4.5 ps, cooled it to 1400 K in 9 ps and then to 100 K, and relaxed it. r²SCAN at 500 eV (PAW, Γ point, dipole correction) then relaxed it for up to 12 steps, towards 0.12 eV/Å. Atoms tagged 0 stayed where the potentials put them, and those tagged 2 moved as one body. The undoped stacks' and crystalline oxides' values were calculated beforehand in the DFT code, with the same PAW files. A threshold shift is the vacuum step of a blank, which is the same stack with a layer of HfO₂, less this stack's.", "check_against_measurements": "This method missed its check: for six elements, differences between mean shifts were 0.32 V off, where 0.25 was allowed and predicting no change gives 0.44. That supports a large change's direction, and not its size. The other quantities are unchecked. No measured shift was compared for Ba.", "limits": "There is no silicon channel, gate metal or fixed charge, and the layer was put at the interface by hand. The potentials have no explicit long-range electrostatics. PET-MAD's energies favour large dipoles more than r²SCAN's do, so it probably exaggerates differences between layers. The slab's free faces can set its gap. The melt's height is fixed by an assumed volume for each oxide, which the added thickness mostly repeats.", "note": "This is one small glass. Its step scatters from glass to glass by 0.6 to 1.2 V, depending on the layer, so only the mean of many is a prediction. A state's shares are as the DFT code divides it among the atoms, and another division would give other shares.", "zero_of_the_shifts": "The blank only adds HfO₂ to HfO₂, which should shift nothing, yet its vacuum step lies 0.26 ± 0.05 V from that of the stack with no layer, for an unknown cause. So the zero of these shifts is unsure by about that much, and those from the blank were mostly more negative than the measured ones.", "threshold_shift_of_all_cells_V": {"mean": -0.705, "standard_error": 0.079, "cells": 128, "mean_from_the_stack_with_no_layer": -0.441}, "r2SCAN": {"vacuum_step_hafnia_less_silica_eV": 0.376, "slab_gap_eV": 3.94, "highest_filled_state_shares": {"Si": 0.0, "O": 0.95, "Hf": 0.05, "Mg": 0.0, "Ba": 0.0}, "lowest_empty_state_shares": {"Si": 0.3, "O": 0.67, "Hf": 0.01, "Mg": 0.01, "Ba": 0.01}, "threshold_shift_V": -1.904, "largest_force_left_eV_per_angstrom": 0.118, "dopants": {"Ba": {"effective_coordination_number": 7.16, "oxygen_bond_angstrom": 2.746, "share_of_its_oxygens_on_Si": 0.69, "share_of_its_oxygens_on_Hf": 0.44}, "Mg": {"effective_coordination_number": 4.07, "oxygen_bond_angstrom": 2.002, "share_of_its_oxygens_on_Si": 0.65, "share_of_its_oxygens_on_Hf": 0.7}}, "Si_O_Si_bridges": 41, "oxygens_on_one_Si": 14, "O_O_bonds": 0}, "structure_from_the_learned_potentials": {"cell_angstrom": [10.5, 10.5, 29.0], "elements": "Si O O O O O O O O O Si O Si O O Si Si Si O O O O Si O O O O O Si O O Si O O O Si Si O O O O O O O O Si O Si O O Si Si Si O Si Si Si Si O O Si O O Si O O O Si O O Si O O O Hf Hf Hf O O Hf Hf O O O O Hf O O O Hf O O Hf O O O Hf O O Hf Hf Hf O Hf O O O O Hf O Hf O O O Hf Hf O O O O Hf O Hf O Hf O O O O Hf O O O O O O O Hf O O O O Hf Hf Mg O Mg O Mg O O O Mg Mg Ba O Ba O O Mg", "tags": "1011111110001011000010010010010011111100010010001011111110001100110001112112111111112222111212121212212112212222211121222121221212221121112112221111111111111111", "positions_angstrom": [[6.11, 5.333, 12.334], [1.604, 3.578, 8.898], [8.827, 1.686, 9.925], [0.161, 3.02, 11.086], [5.734, 4.867, 10.795], [8.235, 9.663, 10.084], [7.182, 8.946, 14.433], [10.049, 5.634, 12.363], [5.17, 9.044, 10.899], [5.848, 6.997, 9.26], [1.526, 3.075, 7.364], [8.261, 9.441, 5.633], [9.014, 5.402, 13.547], [1.726, 1.472, 7.299], [0.101, 8.5, 10.278], [1.176, 5.778, 12.544], [8.939, 3.014, 6.28], [4.393, 4.19, 7.306], [9.164, 0.213, 7.756], [5.529, 4.785, 6.248], [3.984, 2.345, 13.297], [5.599, 0.946, 6.462], [9.341, 0.075, 6.139], [9.461, 0.961, 12.306], [7.541, 5.536, 7.818], [2.897, 3.779, 6.701], [5.841, 6.333, 15.717], [0.413, 10.182, 5.877], [8.28, 0.438, 9.077], [1.638, 4.704, 13.701], [4.138, 5.215, 8.539], [7.196, 8.347, 6.266], [1.679, 5.183, 11.064], [8.771, 8.526, 12.319], [0.648, 0.546, 10.189], [10.076, 1.531, 10.97], [1.17, 9.585, 9.72], [5.09, 4.824, 13.42], [1.435, 9.415, 8.117], [3.192, 10.084, 6.229], [8.231, 4.339, 5.576], [9.363, 4.266, 14.624], [5.116, 2.912, 8.002], [6.744, 0.899, 8.792], [8.386, 7.037, 10.04], [7.1, 5.345, 6.258], [7.702, 2.66, 7.303], [7.386, 6.855, 8.761], [4.317, 0.889, 10.901], [7.171, 6.848, 5.578], [1.517, 3.689, 10.51], [4.85, 5.859, 9.832], [3.302, 1.611, 12.022], [7.601, 4.922, 12.812], [4.15, 9.998, 10.048], [9.041, 8.368, 10.729], [8.687, 8.415, 13.994], [1.708, 10.411, 6.86], [7.702, 8.119, 7.795], [9.097, 1.572, 5.488], [2.749, 3.792, 16.94], [4.079, 8.195, 13.217], [4.488, 10.1, 8.458], [6.295, 1.896, 7.6], [2.667, 9.389, 10.347], [2.449, 0.49, 12.831], [5.653, 8.899, 6.283], [4.717, 10.113, 6.849], [10.487, 3.394, 6.79], [2.687, 2.756, 11.095], [4.707, 7.76, 11.825], [3.913, 6.722, 10.848], [4.754, 5.922, 23.512], [8.934, 9.025, 19.298], [5.216, 6.036, 17.47], [6.193, 9.425, 21.985], [6.33, 0.09, 15.649], [2.267, 9.721, 15.115], [1.097, 5.953, 19.755], [8.19, 0.3, 19.172], [1.902, 7.82, 19.198], [6.491, 9.436, 19.905], [1.142, 2.401, 19.821], [6.31, 5.894, 19.859], [2.312, 5.924, 23.461], [0.942, 2.424, 21.98], [10.005, 9.424, 23.512], [5.078, 0.675, 21.694], [3.373, 9.194, 19.555], [3.342, 0.96, 14.873], [5.067, 1.732, 16.132], [10.327, 7.674, 21.698], [2.31, 0.6, 19.372], [5.079, 7.673, 21.699], [3.72, 7.348, 18.005], [10.328, 4.175, 21.696], [0.464, 10.318, 16.503], [2.312, 2.424, 23.454], [6.446, 7.677, 17.988], [8.858, 4.172, 23.089], [6.196, 2.424, 21.99], [5.279, 2.19, 18.128], [10.005, 5.923, 23.512], [5.061, 9.236, 18.5], [8.885, 5.746, 19.112], [5.078, 4.173, 21.698], [2.354, 0.672, 21.498], [9.523, 0.442, 17.7], [0.943, 5.925, 21.986], [2.312, 9.428, 23.459], [3.606, 4.172, 23.086], [7.563, 2.427, 23.468], [7.606, 4.169, 21.505], [6.697, 0.419, 17.742], [0.31, 4.109, 19.125], [7.501, 4.225, 19.404], [7.606, 0.679, 21.505], [4.799, 9.306, 16.461], [7.605, 7.674, 21.504], [4.753, 9.423, 23.509], [3.606, 0.672, 23.084], [6.492, 2.415, 19.778], [6.192, 5.923, 21.988], [4.318, 0.72, 18.94], [3.607, 7.672, 23.087], [7.563, 9.427, 23.459], [3.616, 5.06, 16.445], [2.356, 4.175, 21.5], [0.379, 1.452, 15.267], [8.857, 7.673, 23.088], [10.006, 2.422, 23.509], [10.327, 0.673, 21.694], [9.735, 9.41, 14.725], [2.656, 2.904, 15.543], [4.754, 2.421, 23.512], [2.029, 0.632, 17.403], [6.22, 4.161, 17.75], [7.808, 7.443, 19.443], [7.563, 5.925, 23.461], [5.001, 0.1, 14.163], [9.097, 3.12, 18.935], [2.355, 7.673, 21.503], [0.943, 9.424, 21.984], [8.858, 0.673, 23.088], [5.624, 7.721, 14.441], [1.233, 8.43, 17.397], [2.232, 8.98, 13.273], [6.089, 7.001, 12.342], [3.444, 4.154, 14.104], [8.745, 6.829, 14.321], [7.6, 1.246, 14.655], [1.15, 4.07, 17.274], [2.961, 8.482, 16.447], [0.61, 3.447, 15.101], [6.836, 3.746, 15.189], [1.018, 9.551, 19.878], [6.762, 0.517, 12.206], [1.507, 7.293, 12.83], [3.505, 3.138, 18.2], [9.451, 0.859, 14.185]]}, "structure_after_r2SCAN": {"cell_angstrom": [10.5, 10.5, 29.0], "elements": "Si O O O O O O O O O Si O Si O O Si Si Si O O O O Si O O O O O Si O O Si O O O Si Si O O O O O O O O Si O Si O O Si Si Si O Si Si Si Si O O Si O O Si O O O Si O O Si O O O Hf Hf Hf O O Hf Hf O O O O Hf O O O Hf O O Hf O O O Hf O O Hf Hf Hf O Hf O O O O Hf O Hf O O O Hf Hf O O O O Hf O Hf O Hf O O O O Hf O O O O O O O Hf O O O O Hf Hf Mg O Mg O Mg O O O Mg Mg Ba O Ba O O Mg", "tags": "1011111110001011000010010010010011111100010010001011111110001100110001112112111111112222111212121212212112212222211121222121221212221121112112221111111111111111", "positions_angstrom": [[6.251, 5.293, 12.226], [1.604, 3.578, 8.898], [8.868, 1.69, 9.893], [0.224, 2.996, 11.092], [5.855, 4.817, 10.685], [8.245, 9.654, 10.07], [7.293, 8.787, 14.391], [10.161, 5.58, 12.281], [5.18, 9.002, 10.921], [5.848, 6.997, 9.26], [1.526, 3.075, 7.364], [8.261, 9.441, 5.633], [9.133, 5.288, 13.453], [1.726, 1.472, 7.299], [0.119, 8.497, 10.239], [1.283, 5.754, 12.48], [8.939, 3.014, 6.28], [4.393, 4.19, 7.306], [9.164, 0.213, 7.756], [5.529, 4.785, 6.248], [4.136, 2.301, 13.205], [5.599, 0.946, 6.462], [9.341, 0.075, 6.139], [9.518, 0.894, 12.236], [7.541, 5.536, 7.818], [2.897, 3.779, 6.701], [6.102, 6.071, 15.628], [0.413, 10.182, 5.877], [8.28, 0.438, 9.077], [1.763, 4.682, 13.625], [4.138, 5.215, 8.539], [7.196, 8.347, 6.266], [1.777, 5.167, 11.002], [8.846, 8.452, 12.279], [0.702, 0.557, 10.133], [10.127, 1.518, 10.93], [1.195, 9.578, 9.714], [5.214, 4.771, 13.283], [1.435, 9.415, 8.117], [3.192, 10.084, 6.229], [8.231, 4.339, 5.576], [9.473, 4.106, 14.479], [5.116, 2.912, 8.002], [6.744, 0.899, 8.792], [8.419, 7.02, 10.002], [7.1, 5.345, 6.258], [7.702, 2.66, 7.303], [7.386, 6.855, 8.761], [4.367, 0.867, 10.821], [7.171, 6.848, 5.578], [1.573, 3.669, 10.505], [4.889, 5.823, 9.826], [3.389, 1.6, 11.961], [7.734, 4.82, 12.672], [4.174, 9.947, 10.05], [9.067, 8.352, 10.694], [8.785, 8.281, 13.932], [1.708, 10.411, 6.86], [7.702, 8.119, 7.795], [9.097, 1.572, 5.488], [2.919, 3.669, 16.749], [4.188, 8.02, 13.255], [4.488, 10.1, 8.458], [6.295, 1.896, 7.6], [2.684, 9.35, 10.347], [2.515, 0.475, 12.738], [5.653, 8.899, 6.283], [4.717, 10.113, 6.849], [10.487, 3.394, 6.79], [2.764, 2.738, 11.036], [4.827, 7.679, 11.847], [3.992, 6.649, 10.892], [4.984, 5.662, 23.267], [9.1, 8.82, 19.081], [5.428, 5.795, 17.37], [6.422, 9.165, 21.741], [6.406, -0.066, 15.445], [2.39, 9.579, 14.956], [1.308, 5.718, 19.539], [8.314, 0.091, 18.965], [2.117, 7.566, 18.955], [6.666, 9.211, 19.664], [1.368, 2.152, 19.582], [6.499, 5.636, 19.586], [2.542, 5.664, 23.216], [1.172, 2.164, 21.735], [10.234, 9.164, 23.267], [5.308, 0.415, 21.449], [3.577, 8.958, 19.303], [3.403, 0.853, 14.769], [5.125, 1.535, 15.988], [10.556, 7.414, 21.453], [2.476, 0.345, 19.149], [5.309, 7.413, 21.454], [3.872, 7.071, 17.778], [10.558, 3.915, 21.451], [0.619, 10.13, 16.328], [2.542, 2.164, 23.209], [6.607, 7.466, 17.799], [9.088, 3.912, 22.844], [6.425, 2.164, 21.746], [5.425, 1.999, 17.954], [10.234, 5.663, 23.267], [5.248, 9.036, 18.249], [9.084, 5.517, 18.892], [5.308, 3.913, 21.453], [2.583, 0.412, 21.254], [9.65, 0.251, 17.502], [1.173, 5.665, 21.741], [2.542, 9.168, 23.214], [3.836, 3.911, 22.842], [7.793, 2.166, 23.223], [7.836, 3.909, 21.26], [6.796, 0.18, 17.515], [0.526, 3.878, 18.956], [7.735, 3.972, 19.169], [7.835, 0.419, 21.26], [4.988, 8.952, 16.168], [7.835, 7.414, 21.259], [4.983, 9.163, 23.265], [3.836, 0.412, 22.839], [6.742, 2.131, 19.54], [6.422, 5.662, 21.743], [4.465, 0.528, 18.739], [3.837, 7.412, 22.843], [7.792, 9.167, 23.214], [3.817, 4.88, 16.151], [2.586, 3.915, 21.255], [0.533, 1.297, 15.12], [9.087, 7.413, 22.843], [10.236, 2.162, 23.264], [10.556, 0.413, 21.449], [9.848, 9.272, 14.644], [2.746, 2.769, 15.381], [4.983, 2.161, 23.268], [2.222, 0.483, 17.167], [6.437, 3.895, 17.54], [8.02, 7.223, 19.206], [7.793, 5.665, 23.216], [5.069, -0.001, 13.973], [9.329, 2.883, 18.723], [2.585, 7.413, 21.259], [1.173, 9.164, 21.739], [9.088, 0.413, 22.844], [5.709, 7.615, 14.564], [1.418, 8.226, 17.169], [2.37, 8.932, 13.123], [6.25, 6.95, 12.239], [3.584, 4.144, 14.059], [8.873, 6.697, 14.253], [7.685, 1.106, 14.498], [1.334, 3.964, 17.098], [3.097, 8.199, 16.165], [0.732, 3.312, 14.988], [6.914, 3.585, 15.002], [1.215, 9.291, 19.634], [6.79, 0.633, 12.091], [1.583, 7.278, 12.727], [3.722, 3.072, 18.01], [9.546, 0.729, 14.104]]}, "run_times": ["melt and quench of 2 cells with the learned potential PET-MAD, 64 runs (160 atoms): 1,922 to 4,741 s each on 4 vCPUs (AMD EPYC, Intel Xeon).", "r²SCAN relaxation, 128 runs (160 atoms): 96 to 1,049 s each on 16 vCPUs (AMD EPYC, Intel Xeon).", "HSE06 single point, 4 runs (160 atoms): 416 to 700 s each on 16 vCPUs (AMD EPYC, Intel Xeon)."]}